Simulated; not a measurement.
{"material": "amorphous Ge₆Te₈₃Se₁₁", "family": "selector and phase-change alloys", "design": {"base": "Te", "second": "Se", "second_percent": 11, "third": "Ge", "third_percent": 6, "fourth": null, "fourth_percent": 0}, "nominal_atomic_percent": {"Ge": 6.0, "Se": 11.0, "Te": 83.0}, "method": "One cell of this glass. A learned potential (a NEP) made a melt of about 100 atoms at 1400 K. The DFT code then cooled it on r²SCAN+rVV10's own forces, from 1200 to 300 K at 14 K/ps under 0.3 GPa, at Γ, with large-core PAW datasets, a cutoff of 300 eV, a smearing of 0.15 eV, steps of 10 fs and a loose convergence of the electrons. It then relaxed the atoms and the volume at 0 K, with its usual datasets. One cell's values scatter about the glass's. The load was chosen to bring six trial glasses near their measured densities when a learned potential cooled them. So fast a quench leaves more disorder than a real glass has, and the composition may really crystallise or unmix. The DFT code calculated the cells in r²SCAN+rVV10 at Γ, without spin. A cell counts as relaxed if no force is over 0.15 eV/Å. A learned potential proposes how the ions follow a strain or a field, and directions in which it slides are pinned. That can leave one cell's modulus a fifth too high. The moduli are Voigt's averages, an upper bound. Neighbours are counted within 0.4 Å of the sum of their covalent radii but not across four-membered rings, and their means are over the atoms. The mean bond length averages each kind of bond's median. The formation energy is from the elements' crystals, in the same build and at the same cutoff but on their own k-meshes, with no correction. The electrons' responses are plain r²SCAN's. ε∞ and the Born charges are by perturbation theory, on a shifted 2×2×2 mesh. The spectrum is the DFT code's, of independent electrons on a 2×2×2 mesh, with the empty bands raised by HSE06's shift. Tauc's line is fitted where α is 100,000 to 400,000 per cm. The index is at 1550 nm, from that spectrum alone. The index leaves out the defects' absorption, below the Tauc gap or under 0.25 eV in r²SCAN. From that cut up to the foot of the range of Tauc's fit, or to 0.2 eV above the cut if that is higher, ε₂ is capped by a curve of Tauc's form, (1 − cut/E)², which is scaled to meet the spectrum there, so that ε₂ falls to zero with no step. That shape is a choice. The cut, and the share of ε₂ that the cap keeps, are the whole glass's. A nearly gapless cell's index can be a fifth from the others'. The gap between a cell's HSE06 levels is left out where its gap at Γ in r²SCAN+rVV10 is under 0.25 eV, as such a cell may have a lower state with spin.", "check_against_measurements": "None of these values has been checked against measurements.", "atoms_in_the_cell": {"Ge": 6, "Se": 11, "Te": 83}, "density_g_per_cm3": 5.485, "youngs_modulus_gpa": null, "mean_coordination": 2.42, "mean_bond_length_angstrom": 2.762, "formation_energy_ev_per_atom": 0.088, "refractive_index": 4.515, "tauc_gap_ev": 0.605, "bulk_modulus_gpa": null, "shear_modulus_gpa": null, "hse06_gap_between_levels_at_gamma_ev": null, "failures": ["It gave no response to a field. Its gap in r²SCAN is under 0.25 eV, at Γ or on a 2×2×2 mesh, which is too narrow for a response to a field."], "structure_relaxed_by_dft": {"cubic_cell_side_angstrom": 15.328, "positions_angstrom": {"Ge": [[13.272, 9.918, 8.037], [14.024, 10.922, 10.777], [7.035, 6.236, 4.79], [1.918, 6.143, 8.621], [4.82, 8.745, 4.731], [9.456, 3.286, 11.575]], "Se": [[0.054, 10.737, 8.825], [11.866, 10.626, 9.838], [4.744, 0.213, 0.716], [5.31, 11.985, 15.006], [3.345, 4.288, 8.458], [15.234, 4.724, 5.908], [10.731, 3.679, 9.639], [6.803, 11.689, 5.616], [10.255, 5.032, 13.052], [13.151, 7.943, 1.469], [13.954, 13.1, 11.634]], "Te": [[6.736, 9.628, 9.464], [13.454, 0.754, 5.522], [12.752, 11.082, 5.718], [14.242, 3.305, 8.44], [11.462, 6.167, 11.007], [11.667, 8.963, 4.279], [8.619, 8.155, 0.421], [11.743, 12.769, 13.163], [13.178, 6.329, 14.822], [8.102, 4.623, 2.978], [1.428, 10.947, 5.539], [7.201, 14.545, 10.471], [6.686, 3.416, 14.719], [10.031, 5.521, 6.455], [5.261, 2.525, 5.788], [10.196, 1.005, 12.686], [12.058, 2.623, 14.78], [5.267, 7.22, 8.96], [3.656, 8.306, 0.243], [5.311, 4.698, 1.454], [0.198, 14.894, 4.08], [1.767, 12.744, 12.043], [10.127, 8.23, 7.594], [7.642, 6.934, 13.328], [4.611, 14.218, 13.835], [9.519, 1.117, 3.619], [7.056, 4.063, 11.021], [9.837, 13.83, 4.374], [2.022, 12.517, 1.135], [3.244, 9.361, 6.867], [14.987, 5.618, 9.856], [2.59, 4.457, 0.652], [5.477, 8.644, 13.084], [3.253, 13.144, 5.388], [7.321, 14.452, 6.537], [4.112, 11.417, 11.213], [0.063, 0.903, 11.808], [7.105, 1.147, 0.89], [14.164, 3.889, 0.966], [11.287, 14.86, 8.973], [13.661, 14.284, 7.758], [6.56, 12.054, 3.108], [9.348, 10.136, 3.189], [10.009, 6.071, 1.561], [1.825, 2.518, 10.084], [12.205, 0.383, 1.1], [7.539, 15.256, 13.129], [14.568, 8.874, 12.338], [12.198, 13.079, 2.936], [5.64, 1.875, 9.995], [9.228, 13.063, 14.968], [1.787, 8.095, 2.461], [9.603, 12.789, 8.048], [10.391, 2.339, 5.957], [15.063, 9.722, 1.581], [11.009, 11.359, 1.072], [11.931, 8.416, 12.926], [8.932, 7.95, 10.164], [12.883, 7.276, 8.239], [4.445, 6.192, 4.322], [1.262, 15.131, 0.222], [4.204, 10.462, 2.819], [13.039, 2.201, 10.779], [3.685, 2.267, 12.199], [7.352, 5.137, 7.141], [13.069, 5.739, 4.983], [1.027, 11.132, 14.234], [1.721, 14.981, 6.761], [8.648, 12.053, 10.549], [2.885, 7.981, 10.198], [13.925, 14.206, 14.889], [5.409, 0.073, 4.528], [1.789, 1.692, 3.018], [3.247, 14.938, 9.243], [2.56, 6.33, 13.954], [7.302, 10.881, 13.807], [1.326, 7.109, 6.251], [12.442, 3.71, 3.25], [7.951, 1.838, 7.329], [2.507, 3.116, 5.203], [4.321, 12.427, 8.637], [1.121, 2.599, 13.912], [7.389, 8.868, 5.363]]}}, "notes_on_the_results": {"why_null": "Values of hse06_gap_between_levels_at_gamma_ev that aren't known to be sound are left out. Values of youngs_modulus_gpa, bulk_modulus_gpa and shear_modulus_gpa that aren't known to be sound are left out."}, "run_times": ["melt and quench on a learned NEP in LAMMPS, and an anneal on PET-MAD-S 1.6, of which only 4 hot melts are used here, 6 runs (100 atoms): 1,014 to 1,078 s each on 4 vCPUs (AMD EPYC).", "r²SCAN+rVV10 dynamics in the DFT code, for one of a quench's four stages, 16 runs (100 atoms): 185 to 242 s each on one H100.", "r²SCAN+rVV10 relaxation, 4 runs (100 atoms): 129 to 246 s each on 8 vCPUs (AMD EPYC, Intel Xeon).", "r²SCAN optical spectrum and HSE06 levels in the DFT code, 4 runs (100 atoms): 179 to 404 s each on 16 vCPUs (AMD EPYC, Intel Xeon).", "r²SCAN+rVV10 elastic constants in the DFT code, with the ions' moves proposed by the learned potential PET-MAD-S 1.6, 4 runs (100 atoms): 253 to 541 s each on 16 vCPUs (AMD EPYC, Intel Xeon).", "r²SCAN response to a field in the DFT code, 2 runs (100 atoms): 29 to 41 s each on one H100.", "r²SCAN+rVV10 force constants in the DFT code, along moves proposed by the learned potential PET-MAD-S 1.6, 2 runs (100 atoms): 123 to 183 s each on 16 vCPUs (AMD EPYC)."]}